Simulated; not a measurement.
{"formula": "BaCu2O2", "space_group": "I4_1/amd", "property": "point defect", "of": {"defect": "La on Ba's site"}, "method": {"name": "DD-RSH-CAM supercell at one k-point, with the atoms held where r²SCAN left them after a search in PBEsol, and corrected for its size", "program": "VASP 6.6.1, with our DFT code for the band gap and the permittivities, and pydefect 0.10.1 for the correction", "known_error": "Seventeen donors' levels were 0.19 eV from measured ones on average, but the six deeper than 0.1 eV were 0.4 off and the worst 1.7."}, "notes": ["Charges from +1 to −1 were calculated, in a supercell of 50 atoms whose images lie 10.0 Å apart. There, at one mean-value k-point, away from Γ, VASP relaxed eight defect structures with PBEsol, and then, with r²SCAN, the best at each charge that the defect held. A relaxation stops, often at its first step in the second functional, once it is predicted to gain under 4 meV more in the first or 8 meV in the second, and that gain is counted. One that runs out of steps may have up to 50 meV left. The size correction (after Kumagai and Oba) uses a static permittivity of 11.0 to 16.5 by axis.", "Where La has a partly filled d or f shell, its levels are less sure, since its structures and spins are r²SCAN's, and a hybrid too can misplace such a shell.", "A DX centre isn't ruled out, since the search has missed that deep state of charge −1 in other such donors. Only the nearest neighbours are listed, so longer bonds may be left out.", "A shallow level's depth isn't the hybrid's own, since the model takes its mass and permittivity from the study in r²SCAN.", "The remaining notes are on the crystal's structure and ground state.", "r²SCAN puts Cu's and Ag's filled d levels too high, so such a compound's gap is typically 0.8 to 1.5 eV too narrow, and can close."], "caution": "Some of these results are doubtful; see the notes after them.", "values": {"host_band_gap_eV": 3.52, "stable_charges": [1, 0], "further_charges_may_be_stable": true, "transition_levels": [{"charges": "+1/0", "above_valence_band_eV": 3.49, "below_conduction_band_eV": 0.02, "kind": "shallow donor"}]}, "structure": {"origin_choice": 2, "cell": {"a": 5.729, "c": 10.033}, "sites": [["Ba", "4a", 0, 0.75, 0.125], ["Cu", "8d", 0, 0, 0.5], ["O", "8e", 0, 0.25, 0.1372]], "relaxed_in": "r²SCAN", "starting_structure": "a measured one from the Crystallography Open Database"}, "ground_state": {"method": "r²SCAN", "program": "our DFT code", "energy_above_hull_meV_per_atom": 0, "magnetic_order": "none"}, "notes_on_the_results": {"notes": ["VASP then ran DD-RSH-CAM on two of the defect's structures and on the perfect cell, with the atoms held. Those are the states that were stable in r²SCAN or might become so, and the hybrid hasn't tested any other charge. The valence-band top is the perfect cell's highest level, moved by r²SCAN's step from its k-point to the true top, and the gap of 3.5 eV is DD-RSH-CAM's by our DFT code. DD-RSH-CAM's share of exact exchange falls from 100% at short range to 18% at long range, which is the inverse of the crystal's electronic permittivity, and is half way between at 0.4 Å. In our tests DD-RSH-CAM gives Cu₂O its measured gap, but makes those of CuCl, CuBr and CuI 0.5 to 0.8 eV too wide.", "As the Fermi level rises through the gap, the defect's charge goes from +1 to 0. (+1/0) is shallow: no deeper state of its electron was found, and a hydrogen-like model with a calculated band mass of 0.36 free-electron masses binds it by roughly 0.023 eV. No negative state was found to be stable in the gap.", "Counting from the valence-band top, the study from r²SCAN's energies, in HSE06's gap of 2.6 eV, has (+1/0) shallow, about 0.023 eV from the conduction-band bottom by a hydrogen-like model.", "At a charge of +1, it has 6 O at 2.41 to 2.55 Å, where Ba had 6 O at 2.63 to 2.87 Å.", "In DD-RSH-CAM some of the charge is in a band at a charge of 0, so that state is left out.", "These further numbers aren't settled. A state at a charge of 0 isn't counted, since some of the charge is in a band. If it is counted, then by DD-RSH-CAM's own states, at +1 and 0, (+1/0) lies 0.09 eV inside the conduction band. The energy of so spread an electron depends on the cell. At its one k-point, the perfect crystal's lowest empty level lies 0.59 eV above the conduction-band bottom, and the electron gains up to 0.35 eV by exchange with itself."]}, "run_times": {"this_property": ["Our DFT code, r²SCAN DFPT permittivity and Born charges with their ground state (10 atoms, 5×5×5 k-mesh, 5×5×5 k-mesh for the density and further k-points of its own for the field's response): 15 s on 16 vCPUs (AMD EPYC).", "Our DFT code, RPA@r²SCAN dielectric matrix at one q-point with its ground state (10 atoms, 4 k-points, 687 empty bands, 150 eV screening cutoff): 11 s on 16 vCPUs (AMD EPYC).", "Our DFT code, DD-RSH-CAM single point (10 atoms, 75 k-points): 30 s on 16 vCPUs (AMD EPYC).", "Our DFT code, r²SCAN single point (10 atoms, 75 k-points): 9 s on 4 vCPUs (Intel Xeon Platinum 8259CL).", "Our DFT code, HSE06 single point (10 atoms, 75 k-points): 19 s on 16 vCPUs (AMD EPYC).", "Our DFT code, r²SCAN single point with band energies (10 atoms, 5×5×5 k-mesh, bands at 4 k-points): 8 s on 4 vCPUs (AMD EPYC).", "Our DFT code, r²SCAN DFPT Γ-point phonons, permittivity and Born charges with their ground state (10 atoms, 5×5×5 k-mesh, 5×5×5 k-mesh for the density and further k-points of its own for the field's response): 31 s on 16 vCPUs (AMD EPYC).", "pydefect, finite-size charge corrections, 8 runs: 2 to 3 s each on 4 vCPUs (AMD EPYC), summing to 17 s.", "Its runs, timed or not, include those on the perfect crystal, and the semilocal search for the defect's structures."]}}